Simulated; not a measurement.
{"reaction": "GaMe3(PH3) → GaMe3 + PH3", "what": "Loss of PH3 from trimethyl(phosphine)gallium as a neutral molecule, in the gas", "ligands": {"Me": "methyl", "PH3": "phosphine"}, "about": "Each species is calculated as one uncharged molecule in vacuum, in its lowest form found, whatever its form in a real solid, liquid or vapour. Molecules are chosen to fill series, and some have never been made.", "series": ["Loss of PH3 from MMe3(PH3) as a neutral molecule, in the gas", "Loss of L from GaMe3L as a neutral molecule, in the gas", "Loss of PH3 from Ga(PH3)Z3 as a neutral molecule, in the gas"], "method": {"program": "The DFT code, in Gaussian basis sets, with all electrons and scalar relativity (X2C).", "structures": "Shapes, conformers and spins were searched with the learned potential OrbMol-v2. The lowest few of each spin were then relaxed in PBE0-D3(BJ), which also gave the harmonic vibrations. That used x2c-TZVPPall on C and H, and the energies' basis on other atoms.", "energies": "Single points on those structures, each with a search for lower electronic states, in x2c-TZVPPall (quadruple zeta from K on) with added diffuse functions, and with no counterpoise correction. Open shells are unrestricted, and so is a singlet where that lowers it. Each species has the spin that is lowest in ωB97M-V, which is the main method. ωB97M(2) is a double hybrid.", "CCSD(T)": "On restricted Hartree–Fock orbitals, in x2c-TZVPPall, plus MP2's change on going to x2c-QZVPPall with added diffuse functions. Hf to Hg instead have cc-pwCVTZ-PP and cc-pwCVQZ-PP, with core potentials. The valence is correlated, with any shells just under it, and the rest is frozen. It isn't extrapolated to a complete basis.", "thermal_terms": "An ideal gas at 1 bar, of rigid rotors with PBE0-D3(BJ)'s unscaled harmonic vibrations. The entropy of modes under about 100 cm⁻¹ is damped by Grimme's formula. Only one conformer counts, so entropies and free energies of floppy molecules are rough. All the methods share these terms, and the spin–orbit shift.", "charges_and_bond_orders": "Intrinsic charges and spin populations come from the DFT code's own form of intrinsic atomic orbitals, and bond orders are Wiberg–Mayer indices in similar orbitals.", "spin_orbit_coupling": "Only degenerate radicals' first-order lowering is counted, from their PBE0 orbitals, or for a free atom from the DFT code's built-in PBE atom."}, "check_against_measurements": "On 25 measured binding enthalpies of neutral ligands (mostly CO on transition metals, and amines and ethers on group 13), ωB97M-V is off by a mean of 13 kJ/mol (12%), and misses the marks that were set beforehand. Its changes between like molecules are 52% off, and 23 of the 27 clear ones have the right sign. The other methods' mean errors are PBE0-D3(BJ) 14% (a miss), r²SCAN-D4 17% (a miss), ωB97M(2) 27% (a miss), CCSD(T) 9.9% on 18. CCSD(T)'s leaves out 2 cases with a free Cu atom or opposed spins, withheld by a rule made after this check showed that such values can be far off.", "check_of_the_search": "Of 139 random reactions that were searched again, with 2.5 times the effort and other random starts, 0 of 263 species and 2 of 32 saddles came out over 4 kJ/mol lower. The largest fall in a barrier was 41 kJ/mol (13%). The reaction enthalpies moved by a mean of 0.1 kJ/mol (0.04%). That leaves out 1 whose repeat hadn't ended.", "products_less_reactants": {"enthalpy_at_298_K_kJ_per_mol": {"ωB97M-V": 26.3, "PBE0-D3(BJ)": 33.2, "r²SCAN-D4": 32.6, "ωB97M(2)": 29.2, "CCSD(T)": 29.0}, "agreement": "The 5 values agree on its sign. They span 7 kJ/mol, or 27% of ωB97M-V's.", "its_parts_kJ_per_mol": {"ωB97M-V electronic energy": 32.8, "spin–orbit shift": 0.0, "PBE0-D3(BJ) zero-point energy": -7.4, "heating to 298 K": 0.9}, "PBE0-D3(BJ)_entropy_at_298_K_J_per_mol_K": 138, "ωB97M-V_Gibbs_energy_at_1_bar_kJ_per_mol": {"298 K": -15, "500 K": -43, "700 K": -70}, "D3(BJ)_dispersion's_part_of_PBE0's_value_kJ_per_mol": 11.5}, "the_broken_bond_in_PBE0-D3(BJ)": {"ligand": "PH3", "distances_Å": {"Ga–P": 2.641}, "bond_order": 0.45, "relaxed_force_constant_N_per_m": 28, "ligand's_intrinsic_charge_e": 0.26, "ligand's_Bader_charge_e": 0.1, "electronic_energy_to_part_the_unrelaxed_fragments_kJ_per_mol": 50, "their_relaxation_afterwards_kJ_per_mol": {"the rest": -8, "the ligand": -3}}, "ceilings_on_the_rate": {"method": "A rough ceiling, as no path was searched: the equilibrium constant, times the rate at which the two products would rejoin if every collision of hard spheres 5 Å across did so, and at most kT/h. A barrier to rejoining, a change of spin or the need to line up makes the real rate lower, perhaps by powers of ten. It's the forward rate alone, in the high-pressure limit, so a small molecule at a reactor's pressure can be far slower, and a surface far faster. The rates aren't checked against measurements, and an error of 10 kJ/mol changes one 8-fold at 300 °C. The methods share their entropies, whose error can be tenfold too, and isn't in the spread.", "200 °C": "In every method it's at the cap that kT/h sets, 10^13.0 per s, so the energies don't limit it.", "300 °C": "In every method it's at the cap that kT/h sets, 10^13.1 per s, so the energies don't limit it.", "400 °C": "In every method it's at the cap that kT/h sets, 10^13.1 per s, so the energies don't limit it."}, "species": [{"species": "GaMe3(PH3)", "name": "trimethyl(phosphine)gallium", "formula": "C3H12GaP", "spin": "singlet", "starts_relaxed": {"by the learned potential": 32, "by DFT, until clearly higher": 2}, "in_PBE0-D3(BJ)": {"bonds_to_the_centre": [{"ligand": "Me", "count": 3, "distances_Å": {"Ga–C": 1.98}, "bond_order": 0.86, "relaxed_force_constant_N_per_m": 210, "ligand's_intrinsic_charge_e": -0.34}, {"ligand": "PH3", "count": 1, "distances_Å": {"Ga–P": 2.641}, "bond_order": 0.45, "relaxed_force_constant_N_per_m": 28, "ligand's_intrinsic_charge_e": 0.26}], "angles_degrees": {"C–Ga–C": [119], "C–Ga–P": [97]}, "centre's_charge_e": {"intrinsic": 0.74, "Bader": 1.29}, "dipole_moment_D": 2.98, "highest_filled_level_eV": -6.99, "orbital_gap_eV": 6.46, "zero_point_energy_kJ_per_mol": 349.3, "entropy_at_298_K_J_per_mol_K": 435, "strongest_harmonic_infrared_bands_[cm⁻¹,km/mol]": [[564, 77], [741, 142], [767, 88], [987, 56], [3128, 56]], "atoms_Å": "Ga 0.000 0.000 0.000; C 1.302 -1.140 -0.962; H 1.425 -2.081 -0.418; H 0.966 -1.390 -1.970; H 2.287 -0.674 -1.029; C -1.931 -0.387 -0.207; H -2.558 0.451 0.106; H -2.191 -1.241 0.425; H -2.193 -0.652 -1.233; C 0.603 0.970 1.617; H 1.606 1.385 1.499; H -0.077 1.778 1.893; H 0.638 0.274 2.461; P 0.092 2.060 -1.651; H -0.239 1.904 -3.014; H -0.714 3.194 -1.410; H 1.306 2.753 -1.849"}}, {"species": "GaMe3", "name": "trimethylgallium (TMGa)", "formula": "C3H9Ga", "spin": "singlet", "starts_relaxed": {"by the learned potential": 16, "by DFT, until clearly higher": 1}, "in_PBE0-D3(BJ)": {"bonds_to_the_centre": [{"ligand": "Me", "count": 3, "distances_Å": {"Ga–C": 1.963}, "bond_order": 0.87, "relaxed_force_constant_N_per_m": 228, "ligand's_intrinsic_charge_e": -0.32}], "angles_degrees": {"C–Ga–C": [119, 120, 121]}, "centre's_charge_e": {"intrinsic": 0.96, "Bader": 1.32}, "dipole_moment_D": 0.02, "highest_filled_level_eV": -7.41, "orbital_gap_eV": 6.9, "zero_point_energy_kJ_per_mol": 279.1, "entropy_at_298_K_J_per_mol_K": 363, "strongest_harmonic_infrared_bands_[cm⁻¹,km/mol]": [[578, 88], [742, 48], [769, 67], [778, 57], [1222, 43]], "atoms_Å": "Ga 0.000 0.000 0.000; C -1.648 0.258 -1.034; H -2.503 -0.160 -0.495; H -1.580 -0.283 -1.982; H -1.853 1.307 -1.251; C 1.175 1.512 0.440; H 2.030 1.514 -0.244; H 1.577 1.424 1.451; H 0.670 2.474 0.342; C 0.517 -1.806 0.576; H 0.737 -1.819 1.646; H -0.250 -2.553 0.368; H 1.435 -2.108 0.063"}}, {"species": "PH3", "name": "phosphine", "formula": "H3P", "smiles": "P", "spin": "singlet"}], "run_times": ["search over shapes, conformers and spins, with the learned potential OrbMol-v2, 3 runs (4 to 17 atoms): 8 to 68 s each on 4 vCPUs (AMD EPYC).", "PBE0-D3(BJ) relaxations and vibrations, in the DFT code (17 atoms): 124 s on 8 vCPUs (AMD EPYC).", "single points in four functionals, with PBE0's charges and bond orders, in the DFT code (17 atoms): 61 s on 8 vCPUs (AMD EPYC).", "PBE0-D3(BJ) relaxations and vibrations, in the DFT code, 2 runs (4 to 13 atoms): 8 to 44 s each on 4 vCPUs (AMD EPYC).", "single points in four functionals, with PBE0's charges and bond orders, in the DFT code, 2 runs (4 to 13 atoms): 8 to 55 s each on 4 vCPUs (AMD EPYC).", "CCSD(T) in a triple-zeta basis, and MP2 in a quadruple-zeta one, in the DFT code, 2 runs (13 to 17 atoms): 19 to 85 s each on 16 vCPUs (AMD EPYC).", "CCSD(T) in a triple-zeta basis, and MP2 in a quadruple-zeta one, in the DFT code (4 atoms): 4 s on 4 vCPUs (AMD EPYC).", "PBE0-D3(BJ) single points of the two unrelaxed fragments, in the DFT code (13 atoms): 10 s on 4 vCPUs (AMD EPYC)."]}